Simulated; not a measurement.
{"formula": "InTe", "space_group": "R3m", "property": "point defect", "of": {"defect": "In vacancy", "site": ["In", "3a", 0, 0, 0.1042]}, "method": {"name": "r²SCAN+rVV10 supercell at one k-point, searched from several starting structures in PBEsol, corrected for its size, and set against HSE06's band edges", "program": "VASP 6.6.1, with our DFT code for the band edges and the permittivity, and pydefect 0.10.1 for the correction"}, "notes": ["Charges from +3 to −3 were calculated, in a supercell of 48 atoms whose images lie 12.6 Å apart. There, at one mean-value k-point, away from Γ, VASP relaxed 19 defect structures with PBEsol, and then, with r²SCAN+rVV10, the best at each charge that the defect held. A relaxation stops, often at its first step in the second functional, once it is predicted to gain under 4 meV more in the first or 8 meV in the second, and that gain is counted. One that runs out of steps may have up to 50 meV left. The size correction (after Kumagai and Oba) uses a static permittivity of 8.7 to 11.7 by axis. Of two sites it is on the one that is lowest at a charge of +1, by 0.03 eV in PBEsol. Its other charges were started only there, and on another site its levels may differ.", "Two or more of the vacancy's holes can bond the anions around it in many ways, and the search began from few of those. In our tests on cations' vacancies a wider one lowered some states by over 1 eV, and changed the stable charges of 25 of 38, mostly by adding a positive one low in the gap. So at the charges that hold that many holes the energy may be too high, and a stable charge or a level may be missing or wrong.", "The remaining notes are on the crystal's structure and ground state.", "Without spin–orbit coupling, a narrow gap in r²SCAN+rVV10 of a compound of Sb, Te, Hg or Tl can be too wide as well as too narrow."], "caution": "Some of these results are doubtful; see the notes after them.", "values": {"host_band_gap_eV": 1.02, "stable_charges": [0, -1, -2], "further_charges_may_be_stable": true, "transition_levels": [{"charges": "0/-1", "above_valence_band_eV": 0.03, "below_conduction_band_eV": 0.99, "kind": "shallow acceptor"}, {"charges": "-1/-2", "above_valence_band_eV": 0.95, "below_conduction_band_eV": 0.06}], "formation_energy_with_fermi_level_at_valence_band_top_eV": {"0": 1.31, "-1": 1.34, "-2": 2.29, "-3": 3.37}, "formation_energy_with_fermi_level_in_mid_gap_eV": 0.83, "growth_for_these_energies": {"favours_the_defect": "most", "chemical_potentials_from_elements_at_0_K_eV": {"In": -0.52}, "in_equilibrium_with": ["solid In₇Te₁₀ from the Materials Project"]}, "opposite_growth": {"chemical_potentials_from_elements_at_0_K_eV": {"In": -0.01}, "in_equilibrium_with": ["solid In₄Te₃ from the Materials Project"], "adds_to_formation_energy_eV": 0.52}, "unpaired_electrons": {"-1": 0, "-2": 1}}, "structure": {"cell": {"a": 4.312, "c": 26.659}, "sites": [["In", "3a", 0, 0, 0], ["In", "3a", 0, 0, 0.1042], ["Te", "3a", 0, 0, 0.2816], ["Te", "3a", 0, 0, 0.4894]], "relaxed_in": "r²SCAN+rVV10", "starting_structure": "a calculated one from the Open Quantum Materials Database"}, "ground_state": {"method": "r²SCAN+rVV10", "program": "our DFT code", "energy_above_hull_meV_per_atom": 0, "magnetic_order": "none"}, "notes_on_the_results": {"notes": ["Aligned by the mean electrostatic potential, HSE06's valence-band top lies 0.15 eV below r²SCAN+rVV10's, and its conduction-band bottom 0.16 eV above r²SCAN+rVV10's, whose gap is 0.70 eV with the supercell's settings. These values leave out spin–orbit coupling, which narrows the ground state's gap by 0.10 eV. Unless it is said below, a deep level stays put while those edges move, so its depth changes by that edge's shift.", "The level (0/−1) is shallow: no deeper state of its hole was found by a search that began in PBEsol, and a hydrogen-like model with a calculated band mass of 0.23 free-electron masses binds it by roughly 0.028 eV.", "At a charge of −1, one In atom nearby moves 1.4 Å, to lie between two empty sites, and then has 6 Te at 3.16 to 3.24 Å. At a charge of −2, with one unpaired electron, one In atom nearby moves 1.3 Å, to lie between two empty sites, and then has 6 Te at 3.30 to 3.44 Å.", "That near the conduction-band bottom, and at so high a charge, (−1/−2) may not lie in the gap at all, given the error of the correction for the cell's size.", "At a charge of −3, where it isn't stable, the last carriers may be the band's own, which only so small a cell holds near the defect. The size correction reaches 2.0 eV, so the energy at a charge of −3 is less sure. The level (−1/−2) lies inside r²SCAN's own conduction band, and would leave the gap if it moved with that edge to HSE06's. Only the nearest neighbours are listed, so longer bonds may be left out."], "on_the_method": {"known_error": "This sort of defect wasn't checked systematically, but donors' levels deeper than 0.1 eV were 0.4 eV from measured ones on average, and anion vacancies' 0.6 eV; formation energies were 0.5 eV off for Schottky and Frenkel pairs, nearly all in halides, and a like calculation of neutral oxygen vacancies was 0.8 eV off."}}, "run_times": {"this_property": ["Our DFT code, r²SCAN single point, 2 runs (4 atoms): 6 s (81 k-points) and 9 s (338 k-points) on 4 vCPUs (AMD EPYC).", "Our DFT code, r²SCAN single point with band energies, 2 runs (4 atoms, 196 k-points): 8 s (bands at 9 k-points) and 13 s (bands at 88 k-points) on 4 vCPUs (AMD EPYC).", "Our DFT code, HSE06 single point with band energies (4 atoms, 100 k-points, bands at 2 k-points): 32 s on 16 vCPUs (AMD EPYC).", "Our DFT code, r²SCAN single point with band energies (4 atoms, 196 k-points, bands at 4 k-points): 9 s on 4 vCPUs (Intel Xeon).", "Our DFT code, r²SCAN DFPT Γ-point phonons, permittivity and Born charges with their ground state (4 atoms, 338 k-points, further k-points of its own for the field's response): 52 s on 16 vCPUs (AMD EPYC).", "pydefect, finite-size charge corrections, 20 runs: 2 to 3 s each on 4 vCPUs, summing to 44 s.", "Its runs, timed or not, include those on the perfect crystal, and any on an element, but not those behind its hull of competing phases."]}}